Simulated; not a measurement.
{"formula": "Sm4Fe3B6", "space_group": "C2/m", "property": "plasma frequency and Fermi velocity", "method": {"name": "r²SCAN", "program": "Our DFT code and BoltzTraP2 26.3.1", "known_error": "In our tests on 28 metals, its plasma frequencies missed the measured ones by 13% in the median and were mostly too high, most of all in the magnets Fe and FeSn, at 1.7 and 2.6 times the measured."}, "notes": ["BoltzTraP2 interpolated the bands from 1171 irreducible k-points. The sums over the Fermi surface are at 300 K, without spin–orbit coupling. The plasma frequency is Drude's, unscreened. All electrons are taken to have one mean free path λ, which isn't calculated. Correlations that make electrons heavier are left out.", "These are the figures of the magnetic order that is given, and can change much with that order.", "The remaining notes are on the crystal's structure and ground state.", "Sm is calculated as trivalent, with its 4f electrons held in the core, so their moment and levels are left out. Its PAW file is pslibrary's, regenerated with an added f projector that was set by agreement with VASP.", "r²SCAN puts the magnetic metals Cr, Fe and Co too low in energy beside many of their compounds, so one that has been made can seem unstable, most of all where that element is among its competing phases.", "r²SCAN can give a metal moments that are too large, or that the real one lacks, and can choose the wrong order."], "structure": {"cell": {"a": 9.33, "b": 5.377, "c": 7.767, "beta": 106.27}, "sites": [["Sm", "4i", 0.2298, 0, 0.7711], ["Sm", "4i", 0.4384, 0, 0.2301], ["Fe", "2a", 0, 0, 0], ["Fe", "4i", 0.126, 0, 0.3366], ["B", "4h", 0, 0.1675, 0.5], ["B", "8j", 0.1672, 0.3337, 0.5011]], "relaxed_in": "r²SCAN", "starting_structure": "a calculated one from the Materials Project"}, "values": {"plasma_frequency_eV": 1.45, "rms_fermi_velocity_1e5_m_per_s": 2.13, "resistivity_times_mean_free_path_1e-16_ohm_m2": 52.4, "lowest_plasma_frequency_eV": 1.17, "highest_plasma_frequency_eV": 1.71, "resistivity_times_mean_free_path_along_best_axis_1e-16_ohm_m2": 39.5, "resistivity_times_mean_free_path_along_worst_axis_1e-16_ohm_m2": 77.4}, "ground_state": {"method": "r²SCAN", "program": "our DFT code", "energy_above_hull_meV_per_atom": 79, "magnetic_order_without_4f_moments": "antiferromagnetic"}, "notes_on_the_results": {"notes": ["The plasma frequency is 1.71 eV at 5° from the normal to the bc plane, 1.41 at 5° from c and 1.17 along b, with a root mean square of 1.45. On their own k-mesh, these sums have 0.26 states per eV and atom at the Fermi level.", "The resistivity times λ is 39.5 × 10⁻¹⁶ Ω m² at 6° from a, 52.7 at 6° from the normal to the ab plane and 77.4 along b, with a harmonic mean of 52.4.", "The remaining notes are on the crystal's structure and ground state.", "The crystal's relaxation began in space group R-3m with 13 atoms in the primitive cell, and didn't keep that symmetry."]}, "run_times": {"this_property": ["Our DFT code, r²SCAN single point with band energies, 9 runs (26 atoms, 240 k-points, spin-polarised): from 54 s (bands at 64 k-points) to 2.2 min (bands at 429 k-points) on 16 vCPUs (AMD EPYC), summing to 15 min.", "BoltzTraP2, band interpolation and Boltzmann transport, 4 runs (26 atoms): from 3 s (12 bands, 64 irreducible k-points) to 8 s (14 bands, 1,171 irreducible k-points) on 4 vCPUs (Intel Xeon), summing to 18 s.", "Together these used 3.9 vCPU-hours."]}}